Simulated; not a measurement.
{"material": "TiIr on β-Ga₂O₃(010)", "family": "contacts to zinc oxide and gallium oxide", "design": {"semiconductor": "beta-Ga2O3", "face": "(010)", "contact": "TiIr"}, "name": "TiIr on β-Ga₂O₃(010)", "semiconductor": "beta-Ga2O3", "semiconductor_face": "(010)", "contact": "TiIr", "contact_structure": "relaxed from COD 1523519", "contact_space_group": "P4/mmm", "spin": "none, so any magnetic order is left out", "terminating_element": null, "segregated_element": null, "method": "Periodic cells of alternating semiconductor and contact, each with two interfaces and its own orientation of the contact, which takes the strain. The learned potential PET-MAD chose each cell's endings and arrangement. The DFT code then relaxed all but the semiconductor's middle in r²SCAN (PAW, 480 eV). A barrier joins r²SCAN's Fermi level to the bulk's HSE06 band edges through the electrostatic potential in that middle. It and the interface energy are means of the cell's two interfaces. The interface energy is against the bulk semiconductor and the strained contact, whose strain energy is the learned potential's, at the chemical potentials given, which are in the middle of any range that is left free, and against the pure element for any added atoms. That with no reservoir has each cell at the potentials that favour it least, of those that the two crystals allow. A relaxation has settled once its forces are under 0.12 eV/Å and the next step promises under 0.03 eV, or once they are under 0.35 eV/Å and two steps have gained under 0.03 eV.", "check_against_measurements": {"summary": "This method failed its comparison with measurements on such contacts. Against published electron barriers of 28 contacts on ZnO and β-Ga₂O₃, it was 0.57 eV off (root mean square), and 0.28 eV too low on average. The difference between two contacts was 0.75 eV off, which is worse than the 0.25 eV of predicting none, as it makes barriers vary with the metal far more than measured ones do. Compounds and interface energies are unchecked. That comparison came before the search was made to favour stoichiometric faces, and a rerun of most of its cases was still worse than predicting none. The calculated gaps of ZnO and β-Ga₂O₃ are only 2.50 and 4.19 eV, against a measured 3.35 (as quoted in Allen's thesis, University of Canterbury, 2008) and 4.88 (as quoted by Mock et al., Physical Review B 96, 245205, 2017), so hole barriers are probably too low. So these values are this method's, and aren't known to be a real contact's.", "properties": {}}, "notes": ["every interface is clean and at 0 K; the search lets the outer 3 to 4 Å of each crystal mix, which for a reactive metal can take up most or all of the contact, as that may be only 11 Å thick", "the search is short and can miss the lowest arrangement, and the barriers have no image lowering or band bending", "the k-mesh is shifted to leave out the zone's centre, so states at a band's very edge aren't sampled; a negative barrier means that the Fermi level lies in the band, and its size is rough", "in choosing the cells, any more or less O than a stoichiometric face has was priced at whichever end of the semiconductor's range of chemical potentials favours it least"], "caution": "Some of these results are doubtful; see the notes after them.", "electron_barrier_eV": 0.31, "hole_barrier_eV": 3.88, "hse06_band_gap_eV": 4.19, "interface_energy_J_per_m2": -1.32, "interface_energy_with_no_reservoir_J_per_m2": 1.07, "values_are": "means over the cells", "cells_without_a_result": 0, "barrier_standard_error_eV": 0.27, "barrier_standard_error_is": "from the 0.27 eV by which such a contact's cells usually scatter", "chemical_potentials_against_the_elements_eV": {"Ga": -2.61, "O": -1.74, "Ti": -0.94, "Ir": -0.94}, "cells": [{"contact_face": "(001)", "contact_strains_percent": [1.7, -0.8], "area_angstrom2": 69.1, "formula": "Ga63Ir32O102Ti40", "electron_barrier_eV": 0.31, "hole_barrier_eV": 3.88, "interface_energy_J_per_m2": -1.32, "rough_electron_barriers_at_the_semiconductors_upper_and_lower_faces_from_the_field_in_its_middle_eV": [0.45, 0.16], "k_mesh": [6, 2, 1], "largest_force_eV_per_angstrom": 0.094, "relaxation_settled": true, "thickest_mixed_layer_angstrom": 1.3, "contact_atoms": 72, "contact_atoms_over_3.6_angstrom_from_the_semiconductors": 39, "structure_from_the_learned_potential": {"lattice_angstrom": [[5.808, 0.0, 0.0], [2.884, 11.902, 0.0], [3.147, 3.575, 41.151]], "species": ["Ir", "Ir", "Ir", "Ir", "Ir", "Ir", "Ir", "Ir", "Ti", "Ti", "Ti", "Ti", "Ti", "Ti", "Ti", "O", "Ga", "Ti", "O", "O", "O", "O", "O", "Ti", "Ga", "O", "Ga", "O", "Ga", "O", "O", "O", "O", "Ga", "Ga", "O", "O", "Ga", "O", "Ga", "O", "O", "Ga", "O", "Ga", "O", "O", "O", "O", "Ga", "O", "O", "Ga", "Ga", "Ga", "Ga", "Ga", "Ga", "Ga", "O", "O", "O", "O", "O", "O", "Ga", "Ga", "Ga", "Ga", "O", "O", "O", "O", "O", "O", "Ga", "Ga", "Ga", "Ga", "O", "O", "O", "O", "O", "O", "Ga", "Ga", "Ga", "Ga", "O", "O", "O", "O", "O", "O", "Ga", "Ga", "Ga", "Ga", "O", "O", "O", "O", "O", "O", "Ga", "Ga", "Ga", "Ga", "O", "O", "O", "O", "O", "O", "Ga", "Ga", "Ga", "Ga", "O", "O", "O", "O", "O", "O", "Ga", "Ga", "Ga", "Ga", "O", "O", "O", "O", "O", "O", "Ga", "Ga", "Ga", "Ga", "O", "O", "O", "O", "O", "O", "Ga", "Ga", "O", "O", "Ga", "Ga", "O", "O", "O", "O", "Ga", "Ga", "O", "O", "O", "O", "Ga", "O", "Ga", "O", "Ga", "Ga", "O", "O", "O", "O", "Ga", "Ga", "O", "O", "O", "O", "O", "O", "O", "O", "Ti", "Ti", "Ti", "Ti", "Ti", "Ti", "Ti", "Ga", "Ir", "Ir", "Ir", "Ir", "Ir", "Ir", "Ir", "Ir", "Ti", "Ti", "Ti", "Ti", "Ti", "Ti", "Ti", "Ti", "Ir", "Ir", "Ir", "Ir", "Ir", "Ir", "Ir", "Ir", "Ti", "Ti", "Ti", "Ti", "Ti", "Ti", "Ti", "Ti", "Ir", "Ir", "Ir", "Ir", "Ir", "Ir", "Ir", "Ir", "Ti", "Ti", "Ti", "Ti", "Ti", "Ti", "Ti", "Ti"], "cartesian_positions_angstrom": [[2.973, 9.439, -16.009], [5.9, 9.401, -15.965], [3.0, 6.379, -15.889], [5.908, 6.391, -15.794], [0.094, 0.423, -15.347], [5.877, 3.484, -15.258], [2.988, 3.548, -15.119], [2.976, 0.412, -15.276], [7.263, 10.482, -14.06], [4.426, 10.216, -13.961], [4.404, 5.393, -13.9], [1.518, 1.91, -13.753], [1.406, 5.392, -13.841], [4.479, 1.889, -13.658], [2.598, 7.875, -13.946], [4.194, 8.39, -13.167], [3.007, 11.752, -12.516], [5.91, 7.978, -12.546], [2.921, 6.185, -12.55], [6.004, 10.005, -12.455], [5.839, 5.858, -12.406], [2.913, 1.905, -12.149], [5.979, 1.804, -12.168], [2.964, -0.022, -12.103], [3.074, 3.832, -12.146], [7.443, 8.199, -11.101], [3.111, 7.067, -10.872], [1.574, 3.88, -10.776], [5.826, 4.959, -10.761], [4.791, 7.784, -10.721], [1.552, 0.053, -10.607], [7.159, 11.794, -10.565], [4.206, 4.083, -10.649], [1.239, 1.954, -10.522], [7.397, 9.939, -10.424], [2.874, 6.076, -9.296], [5.944, 9.752, -9.159], [4.402, 10.836, -9.141], [2.744, 2.122, -9.165], [4.292, 1.078, -9.128], [5.936, 5.887, -9.176], [2.847, 9.857, -9.056], [2.996, 4.129, -9.098], [5.876, 2.01, -9.073], [5.638, 7.78, -9.032], [7.1, 7.998, -7.668], [4.408, 11.86, -7.62], [4.314, 0.026, -7.613], [1.594, 3.909, -7.657], [2.86, 6.996, -7.662], [4.182, 4.055, -7.617], [4.472, 7.87, -7.578], [5.815, 4.871, -7.617], [1.369, 1.899, -7.565], [7.354, 9.994, -7.528], [4.354, 10.832, -6.069], [4.353, 1.072, -6.07], [2.987, 4.084, -6.044], [5.701, 7.818, -6.03], [2.756, 9.926, -6.074], [5.956, 1.971, -6.097], [5.929, 9.821, -6.12], [2.775, 2.077, -6.127], [2.829, 6.008, -6.114], [5.856, 5.898, -6.1], [5.802, 4.873, -4.557], [2.89, 7.029, -4.557], [7.328, 10.013, -4.557], [1.364, 1.888, -4.557], [4.192, 3.996, -4.557], [4.5, 7.906, -4.557], [1.58, 3.888, -4.557], [7.111, 8.013, -4.557], [4.309, 0.045, -4.557], [4.382, 11.857, -4.557], [4.339, 10.824, -3.038], [4.352, 1.078, -3.038], [2.982, 4.062, -3.038], [5.709, 7.839, -3.038], [2.729, 9.947, -3.038], [5.962, 1.955, -3.038], [5.926, 9.839, -3.038], [2.766, 2.062, -3.038], [2.847, 5.996, -3.038], [5.844, 5.906, -3.038], [5.802, 4.873, -1.519], [2.89, 7.029, -1.519], [7.328, 10.013, -1.519], [1.364, 1.888, -1.519], [4.192, 3.996, -1.519], [4.5, 7.906, -1.519], [1.58, 3.888, -1.519], [7.111, 8.013, -1.519], [4.309, 0.045, -1.519], [4.382, 11.857, -1.519], [4.339, 10.824, 0.0], [4.352, 1.078, 0.0], [2.982, 4.062, 0.0], [5.709, 7.839, 0.0], [2.729, 9.947, 0.0], [5.962, 1.955, 0.0], [5.926, 9.839, 0.0], [2.766, 2.062, 0.0], [2.847, 5.996, 0.0], [5.844, 5.906, 0.0], [5.802, 4.873, 1.519], [2.89, 7.029, 1.519], [7.328, 10.013, 1.519], [1.364, 1.888, 1.519], [4.192, 3.996, 1.519], [4.5, 7.906, 1.519], [1.58, 3.888, 1.519], [7.111, 8.013, 1.519], [4.309, 0.045, 1.519], [4.382, 11.857, 1.519], [4.339, 10.824, 3.038], [4.352, 1.078, 3.038], [2.982, 4.062, 3.038], [5.709, 7.839, 3.038], [2.729, 9.947, 3.038], [5.962, 1.955, 3.038], [5.926, 9.839, 3.038], [2.766, 2.062, 3.038], [2.847, 5.996, 3.038], [5.844, 5.906, 3.038], [5.802, 4.873, 4.557], [2.89, 7.029, 4.557], [7.328, 10.013, 4.557], [1.364, 1.888, 4.557], [4.192, 3.996, 4.557], [4.5, 7.906, 4.557], [1.58, 3.888, 4.557], [7.111, 8.013, 4.557], [4.309, 0.045, 4.557], [4.382, 11.857, 4.557], [4.36, 10.83, 6.085], [4.362, 1.069, 6.071], [2.971, 4.089, 6.036], [5.705, 7.828, 6.027], [2.755, 9.931, 6.079], [5.962, 1.976, 6.086], [5.943, 9.829, 6.119], [2.784, 2.081, 6.117], [2.82, 6.009, 6.108], [5.839, 5.897, 6.098], [1.398, 1.869, 7.536], [7.372, 10.026, 7.559], [4.472, 7.878, 7.544], [1.554, 3.916, 7.594], [5.766, 4.878, 7.616], [2.862, 7.007, 7.65], [4.36, 0.062, 7.621], [4.429, 11.846, 7.646], [7.09, 7.989, 7.683], [4.128, 4.078, 7.668], [5.621, 7.818, 9.02], [2.825, 4.153, 9.057], [6.018, 2.04, 9.062], [2.836, 9.887, 9.069], [6.02, 9.846, 9.118], [2.887, 2.129, 9.134], [4.432, 1.115, 9.137], [5.852, 5.858, 9.188], [4.407, 10.821, 9.203], [2.853, 6.094, 9.294], [1.447, 1.896, 10.481], [7.359, 10.1, 10.467], [4.712, 0.063, 10.598], [4.752, 8.055, 10.588], [1.755, 3.815, 10.617], [1.808, 0.025, 10.66], [6.104, 4.924, 10.742], [3.172, 7.256, 10.77], [7.729, 8.491, 11.385], [4.696, 4.045, 11.541], [3.14, 6.085, 12.206], [6.268, 6.047, 12.192], [0.388, 1.776, 12.151], [6.464, 10.529, 12.294], [3.157, 1.532, 12.383], [3.192, 10.678, 12.505], [4.802, 0.263, 12.604], [4.859, 11.516, 12.596], [4.609, 2.849, 12.924], [4.691, 5.789, 13.284], [7.739, 9.273, 13.285], [1.801, 5.719, 13.515], [1.714, 2.287, 13.597], [4.699, 8.508, 13.943], [3.237, 4.023, 14.934], [6.094, 4.03, 14.944], [6.17, 6.931, 15.357], [0.285, 1.019, 15.219], [3.209, 6.935, 15.379], [6.178, 10.006, 15.351], [3.255, 0.975, 15.238], [3.195, 9.998, 15.42], [4.684, 11.588, 16.893], [7.577, 11.561, 16.977], [4.677, 2.563, 16.84], [4.694, 5.382, 16.867], [4.702, 8.538, 16.907], [1.778, 2.552, 16.84], [1.785, 5.344, 16.884], [7.589, 8.526, 16.903], [3.243, 10.007, 18.588], [6.132, 10.004, 18.59], [3.241, 1.059, 18.716], [3.242, 4.005, 18.726], [3.243, 6.992, 18.5], [0.344, 1.06, 18.702], [6.144, 4.008, 18.728], [6.144, 6.992, 18.521], [4.682, 11.377, 20.434], [7.583, 11.378, 20.432], [4.69, 2.51, 20.39], [4.684, 5.618, 20.31], [4.684, 8.505, 20.356], [1.793, 2.51, 20.393], [1.794, 5.619, 20.309], [7.595, 8.509, 20.352], [3.237, 9.856, 22.212], [6.142, 9.851, 22.216], [3.251, 1.101, 22.126], [3.241, 4.09, 21.964], [3.236, 6.951, 22.103], [0.347, 1.092, 22.107], [6.145, 4.087, 21.93], [6.139, 6.951, 22.092], [4.677, 11.449, 23.706], [7.607, 11.452, 23.71], [4.72, 2.788, 23.792], [4.706, 5.495, 23.979], [4.673, 8.256, 23.925], [1.762, 2.796, 23.792], [1.761, 5.496, 23.997], [7.602, 8.256, 23.907]]}, "structure_relaxed_in_r2scan": {"lattice_angstrom": [[5.808, 0.0, 0.0], [2.884, 11.902, 0.0], [3.171, 3.711, 40.907]], "species": ["Ir", "Ir", "Ir", "Ir", "Ir", "Ir", "Ir", "Ir", "Ti", "Ti", "Ti", "Ti", "Ti", "Ti", "Ti", "O", "Ga", "Ti", "O", "O", "O", "O", "O", "Ti", "Ga", "O", "Ga", "O", "Ga", "O", "O", "O", "O", "Ga", "Ga", "O", "O", "Ga", "O", "Ga", "O", "O", "Ga", "O", "Ga", "O", "O", "O", "O", "Ga", "O", "O", "Ga", "Ga", "Ga", "Ga", "Ga", "Ga", "Ga", "O", "O", "O", "O", "O", "O", "Ga", "Ga", "Ga", "Ga", "O", "O", "O", "O", "O", "O", "Ga", "Ga", "Ga", "Ga", "O", "O", "O", "O", "O", "O", "Ga", "Ga", "Ga", "Ga", "O", "O", "O", "O", "O", "O", "Ga", "Ga", "Ga", "Ga", "O", "O", "O", "O", "O", "O", "Ga", "Ga", "Ga", "Ga", "O", "O", "O", "O", "O", "O", "Ga", "Ga", "Ga", "Ga", "O", "O", "O", "O", "O", "O", "Ga", "Ga", "Ga", "Ga", "O", "O", "O", "O", "O", "O", "Ga", "Ga", "Ga", "Ga", "O", "O", "O", "O", "O", "O", "Ga", "Ga", "O", "O", "Ga", "Ga", "O", "O", "O", "O", "Ga", "Ga", "O", "O", "O", "O", "Ga", "O", "Ga", "O", "Ga", "Ga", "O", "O", "O", "O", "Ga", "Ga", "O", "O", "O", "O", "O", "O", "O", "O", "Ti", "Ti", "Ti", "Ti", "Ti", "Ti", "Ti", "Ga", "Ir", "Ir", "Ir", "Ir", "Ir", "Ir", "Ir", "Ir", "Ti", "Ti", "Ti", "Ti", "Ti", "Ti", "Ti", "Ti", "Ir", "Ir", "Ir", "Ir", "Ir", "Ir", "Ir", "Ir", "Ti", "Ti", "Ti", "Ti", "Ti", "Ti", "Ti", "Ti", "Ir", "Ir", "Ir", "Ir", "Ir", "Ir", "Ir", "Ir", "Ti", "Ti", "Ti", "Ti", "Ti", "Ti", "Ti", "Ti"], "cartesian_positions_angstrom": [[2.862, 9.349, -15.941], [5.792, 9.362, -15.933], [2.868, 6.208, -15.855], [5.778, 6.212, -15.79], [-0.02, 0.323, -15.276], [5.78, 3.388, -15.192], [2.85, 3.386, -15.226], [2.891, 0.341, -15.26], [7.161, 10.374, -14.009], [4.362, 10.155, -13.976], [4.248, 5.196, -13.87], [1.415, 1.789, -13.751], [1.264, 5.318, -13.825], [4.372, 1.869, -13.625], [2.527, 7.733, -13.947], [4.179, 8.289, -13.248], [2.936, 11.723, -12.477], [5.83, 7.924, -12.465], [2.829, 6.131, -12.525], [5.846, 9.981, -12.489], [5.768, 5.806, -12.366], [2.794, 1.808, -12.16], [5.906, 1.809, -12.146], [2.905, -0.111, -11.977], [3.25, 3.728, -12.02], [7.278, 8.083, -10.863], [3.011, 6.987, -10.834], [1.606, 3.855, -10.774], [5.843, 4.921, -10.723], [4.651, 7.798, -10.702], [1.491, 0.066, -10.534], [7.066, 11.781, -10.502], [4.29, 3.967, -10.461], [1.184, 1.957, -10.523], [7.901, 9.953, -10.791], [2.869, 6.011, -9.244], [5.95, 9.772, -9.049], [4.458, 10.834, -9.077], [2.717, 2.113, -9.1], [4.273, 1.064, -9.116], [5.942, 5.915, -9.18], [2.871, 9.894, -9.076], [3.008, 4.09, -9.042], [5.861, 1.997, -9.036], [5.716, 7.858, -9.126], [7.134, 7.985, -7.625], [4.394, 11.881, -7.565], [4.31, 0.034, -7.59], [1.581, 3.918, -7.611], [2.896, 7.002, -7.66], [4.2, 4.057, -7.558], [4.524, 7.822, -7.606], [5.813, 4.923, -7.624], [1.345, 1.9, -7.559], [7.336, 9.994, -7.634], [4.338, 10.81, -6.069], [4.346, 1.071, -6.077], [2.983, 4.085, -6.052], [5.713, 7.835, -6.076], [2.722, 9.943, -6.089], [5.949, 1.971, -6.06], [5.92, 9.821, -6.074], [2.766, 2.079, -6.082], [2.841, 6.007, -6.096], [5.863, 5.907, -6.075], [5.802, 4.873, -4.557], [2.89, 7.029, -4.557], [7.328, 10.013, -4.557], [1.364, 1.888, -4.557], [4.192, 3.996, -4.557], [4.5, 7.906, -4.557], [1.58, 3.888, -4.557], [7.111, 8.013, -4.557], [4.309, 0.045, -4.557], [4.382, 11.857, -4.557], [4.339, 10.824, -3.038], [4.352, 1.078, -3.038], [2.982, 4.062, -3.038], [5.709, 7.839, -3.038], [2.729, 9.947, -3.038], [5.962, 1.955, -3.038], [5.926, 9.839, -3.038], [2.766, 2.062, -3.038], [2.847, 5.996, -3.038], [5.844, 5.906, -3.038], [5.802, 4.873, -1.519], [2.89, 7.029, -1.519], [7.328, 10.013, -1.519], [1.364, 1.888, -1.519], [4.192, 3.996, -1.519], [4.5, 7.906, -1.519], [1.58, 3.888, -1.519], [7.111, 8.013, -1.519], [4.309, 0.045, -1.519], [4.382, 11.857, -1.519], [4.339, 10.824, 0.0], [4.352, 1.078, 0.0], [2.982, 4.062, 0.0], [5.709, 7.839, 0.0], [2.729, 9.947, 0.0], [5.962, 1.955, 0.0], [5.926, 9.839, 0.0], [2.766, 2.062, 0.0], [2.847, 5.996, 0.0], [5.844, 5.906, 0.0], [5.802, 4.873, 1.519], [2.89, 7.029, 1.519], [7.328, 10.013, 1.519], [1.364, 1.888, 1.519], [4.192, 3.996, 1.519], [4.5, 7.906, 1.519], [1.58, 3.888, 1.519], [7.111, 8.013, 1.519], [4.309, 0.045, 1.519], [4.382, 11.857, 1.519], [4.339, 10.824, 3.038], [4.352, 1.078, 3.038], [2.982, 4.062, 3.038], [5.709, 7.839, 3.038], [2.729, 9.947, 3.038], [5.962, 1.955, 3.038], [5.926, 9.839, 3.038], [2.766, 2.062, 3.038], [2.847, 5.996, 3.038], [5.844, 5.906, 3.038], [5.802, 4.873, 4.557], [2.89, 7.029, 4.557], [7.328, 10.013, 4.557], [1.364, 1.888, 4.557], [4.192, 3.996, 4.557], [4.5, 7.906, 4.557], [1.58, 3.888, 4.557], [7.111, 8.013, 4.557], [4.309, 0.045, 4.557], [4.382, 11.857, 4.557], [4.356, 10.842, 6.106], [4.386, 1.075, 6.073], [2.985, 4.083, 6.117], [5.7, 7.832, 6.048], [2.75, 9.946, 6.056], [5.99, 1.956, 6.073], [5.939, 9.836, 6.073], [2.807, 2.069, 6.075], [2.831, 6.007, 6.093], [5.838, 5.908, 6.071], [1.454, 1.907, 7.559], [7.364, 10.018, 7.554], [4.44, 7.901, 7.514], [1.607, 3.905, 7.556], [5.837, 4.855, 7.582], [2.851, 6.974, 7.662], [4.363, 0.047, 7.588], [4.419, 11.844, 7.647], [7.083, 7.993, 7.636], [4.178, 4.084, 7.688], [5.587, 7.823, 8.994], [3.112, 4.123, 9.331], [6.064, 1.98, 9.037], [2.777, 9.903, 9.068], [5.981, 9.854, 9.076], [2.883, 2.089, 9.081], [4.458, 1.128, 9.09], [5.894, 5.917, 9.098], [4.36, 10.821, 9.214], [2.881, 6.11, 9.296], [1.493, 1.866, 10.495], [7.27, 10.12, 10.463], [4.612, 0.088, 10.561], [4.716, 8.113, 10.549], [1.688, 3.8, 10.593], [1.646, -0.05, 10.72], [5.993, 4.84, 10.581], [3.144, 7.295, 10.765], [7.708, 8.534, 11.4], [4.427, 3.863, 10.786], [3.082, 6.025, 12.109], [6.065, 5.905, 12.08], [0.176, 1.953, 12.018], [6.399, 10.576, 12.212], [2.861, 1.628, 12.142], [3.009, 10.88, 12.747], [4.633, 0.42, 12.504], [4.797, 11.499, 12.683], [4.369, 3.002, 12.629], [4.574, 5.836, 13.296], [7.622, 9.329, 13.282], [1.681, 5.684, 13.392], [1.487, 2.398, 13.434], [4.614, 8.513, 13.83], [3.107, 4.018, 14.787], [5.936, 4.036, 14.813], [6.058, 6.914, 15.249], [0.223, 1.09, 15.126], [3.098, 6.916, 15.255], [6.095, 9.923, 15.289], [3.196, 0.985, 15.0], [3.153, 9.896, 15.389], [4.617, 11.611, 16.67], [7.492, 11.567, 16.753], [4.571, 2.634, 16.696], [4.571, 5.388, 16.789], [4.6, 8.456, 16.876], [1.686, 2.624, 16.658], [1.677, 5.35, 16.773], [7.502, 8.444, 16.839], [3.154, 10.052, 18.376], [6.045, 10.042, 18.348], [3.152, 1.078, 18.482], [3.151, 4.019, 18.621], [3.151, 7.01, 18.529], [0.254, 1.072, 18.466], [6.057, 4.007, 18.616], [6.052, 6.998, 18.513], [4.603, 11.381, 20.223], [7.504, 11.384, 20.238], [4.611, 2.45, 20.198], [4.602, 5.565, 20.185], [4.599, 8.615, 20.21], [1.705, 2.446, 20.202], [1.692, 5.559, 20.193], [7.488, 8.616, 20.184], [3.141, 9.918, 22.056], [6.049, 9.908, 22.065], [3.169, 1.061, 21.933], [3.156, 4.038, 21.735], [3.136, 7.006, 21.802], [0.264, 1.053, 21.927], [6.053, 4.024, 21.732], [6.042, 6.994, 21.817], [4.591, 11.468, 23.558], [7.513, 11.471, 23.578], [4.634, 2.816, 23.606], [4.596, 5.496, 23.725], [4.578, 8.253, 23.67], [1.702, 2.821, 23.576], [1.692, 5.51, 23.796], [7.514, 8.248, 23.673]]}}], "notes_on_the_results": {"notes": ["in cell 1 one or more of the contact's atoms have at least four O neighbours, as in their oxide, which the mixed layer's thickness can miss; the barrier is that of this reacted interface", "in cell 1 the two interfaces together hold much more O than the semiconductor's formula gives, as the search could add and remove atoms; a real contact with less O to draw on could have another barrier", "at electron barriers under 0.31 eV the Fermi level is inside r²SCAN's own conduction band, whose electrons may hold the barrier up", "a negative interface energy may mean that the two crystals gain by reacting, or may come from where a free chemical potential was put in its range. The barrier is that of the arrangements found, and another search could give a different one", "the search could add or remove atoms at the chemical potentials given, as if from a reservoir, and the interface energy includes what that gained; had the two crystals been their only source, with pure elements left over, the same cells would give 1.07 J/m², or less if those elements reacted in turn", "the valence edge is the highest level on the k-mesh, without spin–orbit coupling, so the gap and the hole barrier may be a little over this method's converged values"]}, "run_times": ["structure search with the learned potential PET-MAD (237 atoms): 964 s on 16 vCPUs (AMD EPYC).", "r²SCAN relaxation (237 atoms): 956 s on 16 vCPUs (Intel Xeon).", "r²SCAN single point (237 atoms): 1,102 s on 60 vCPUs (Intel Xeon)."]}